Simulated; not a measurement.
{"formula": "HfH2Se", "space_group": "R3m", "property": "spin–orbit splittings at the band edges", "method": {"name": "r²SCAN with spin–orbit coupling", "program": "dft", "known_error": "In our tests on 11 semiconductors with no atom heavier than tellurium, r²SCAN's split-off energies were typically 5% under the measured ones (in Carrier and Wei, arXiv:cond-mat/0403409), while its gaps are usually too narrow, and its spin splittings have had only one test against measurement (Sakano et al., arXiv:1205.3005)."}, "notes": ["The bands, and so the gap, were made self-consistent with spin–orbit coupling, with no atom moved.", "Coordinates of k are in the reciprocal axes of the conventional cell.", "The remaining notes are on the crystal's structure and ground state.", "With spin–orbit coupling a gap in r²SCAN is usually too narrow, so it needn't be nearer the real one than the gap without."], "values": {"r²SCAN_gap_without_the_coupling_eV": 0.82, "r²SCAN_gap_with_the_coupling_eV": 0.69, "valence_top_at": "near k = (0.04, 0, 1.48)", "conduction_bottom_at": "near k = (0.12, 0.12, 1.48)", "valence_spin_splitting_meV": 93, "conduction_spin_splitting_meV": 150}, "structure": {"cell": {"a": 3.474, "c": 13.732}, "sites": [["Hf", "3a", 0, 0, 0], ["H", "3a", 0, 0, 0.3126], ["H", "3a", 0, 0, 0.6118], ["Se", "3a", 0, 0, 0.7974]], "relaxed_in": "r²SCAN", "starting_structure": "a calculated one from the Open Quantum Materials Database"}, "ground_state": {"method": "r²SCAN", "program": "dft", "energy_above_hull_meV_per_atom": 0, "magnetic_order": "none"}, "notes_on_the_results": {"notes": ["Without the coupling, neither edge is a threefold level that lies clear of the other bands, so no split-off energy is given.", "Spins at the valence edge: the band's two branches lie 93 meV apart. The edge lies 0.088 Å⁻¹ from the zone-boundary point k = (0, 0, 1.5), where time reversal makes them meet, and 62 meV higher than the band there. The mean of the two branches is higher at the edge too, and without the coupling the edge already lies 0.08 Å⁻¹ from that point. So it has been moved by something besides the splitting, and no linear coefficient describes it. Close to that point the band's branches part by 2αk, with α of 0.69 eV Å across [0 0 1] and next to nothing along it, which doesn't count as the edge's.", "Spins at the conduction edge: the band's two branches lie 148 meV apart. The edge is a valley away from the k-points at which time reversal makes them meet, so it has no linear coefficient. Of such points the band comes nearest to the edge at Γ, 116 meV higher, near which its branches part by 2αk, with α of 0.24 eV Å along [0 0 1] and next to nothing across it.", "The remaining notes are on the crystal's structure and ground state.", "At its size, the gap in r²SCAN is typically 20 to 40% too narrow, by our tests, and can be under half the real one."]}, "run_times": {"this_property": ["r²SCAN+SOC single point with band energies (4 atoms, 320 k-points, with a search for the band edges over many further k-points): 13 s on 4 vCPUs (AMD EPYC)."]}}